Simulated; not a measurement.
{"formula": "RbHgMnBr5", "space_group": "C2/c", "property": "relaxed structure and formation energy", "method": {"name": "r²SCAN+U+rVV10 (U = 1.7 eV on Mn)", "program": "dft", "known_error": "On oxides and halides with a U in our tests, it missed measured formation enthalpies by 0.03 eV per atom and volumes by 2% on average. Its competing phases and elements may have used any of our builds. Put on one zero, their energies agreed within 0.13 meV per atom in nine of ten, but about one magnetic run in fifty ended in another state."}, "notes": ["A learned potential took the relaxation's first steps, and DFT finished it. No distortion of lower symmetry was looked for, except any that an order of spins or orbitals brings, so the crystal may be unstable against one.", "The values with spin–orbit coupling rest on a further run, with no atom moved and the spins started along c. All the others leave it out.", "The hull is built from a list of measured and predicted phases of these elements, in the same method. Most of those were relaxed by a learned potential and then loosely by DFT, which in a few left the potential's cell as it was.", "The energies of the metals with a U, and of O₂, F₂ and Cl₂, each have a shift that is fitted to measured formation enthalpies.", "A label such as Br1 counts that element's sites, in the structure's order.", "The formation energy is relative to bcc Rb, solid Hg, Mn's fitted energy and solid Br₂.", "Our list of phases has no other structure of this formula, so none was compared.", "Its gap is called direct or indirect in the zone of the magnetic cell, which is twice as large as the crystal's primitive cell and folds its bands.", "In our tests on five chlorides and bromides, the gap in r²SCAN with a U was up to 1.5 eV too narrow.", "r²SCAN+U+rVV10 can choose the wrong magnetic order, or give one to a crystal that really has none."], "values": {"formation_energy_eV_per_atom": -1.136, "energy_above_hull_meV_per_atom": 59, "band_gap_eV": 1.85, "gap_is_direct": true, "least_direct_gap_eV": 1.85, "density_g_per_cm3": 4.63, "volume_Å3_per_atom": 33.23, "magnetic_order": "antiferromagnetic", "kind_of_order_is_decided_in_this_method": true, "net_moment_μB_per_formula_unit": 0.0, "formation_energy_with_spin_orbit_eV_per_atom": -1.13, "band_gap_with_spin_orbit_eV": 1.82, "dimensions_of_bonding": 3, "is_polar": false, "nearest_neighbours_Å": {"Mn–Br": 2.5, "Hg–Br": 2.63, "Rb–Br": 3.36}, "neighbours": {"Rb": "9 Br at 3.36 to 3.88 Å", "Hg": "6 Br (2 at 2.63, 2 at 2.90 and 2 at 2.99 Å)", "Mn": "4 Br (2 at 2.50 and 2 at 2.52 Å) [MnBr₄ tetrahedron, angles 103 to 115°]", "Br1": "2 Hg at 2.63 Å (131° apart) and 1 Rb at 3.45 Å", "Br2": "1 Mn at 2.50 Å, 1 Hg at 2.90 Å (Mn–Br–Hg 120°) and 2 Rb at 3.36 and 3.77 Å", "Br3": "1 Mn at 2.52 Å, 1 Hg at 2.99 Å (Mn–Br–Hg 130°) and 2 Rb at 3.46 and 3.88 Å"}, "lowest_mixture_of_other_formulas": [{"formula": "RbHgBr3", "space_group": "Pnma", "share_of_atoms": 0.625, "formation_energy_eV_per_atom": -1.157, "structure_is_by_analogy": true}, {"formula": "MnBr2", "space_group": "P-3m1", "share_of_atoms": 0.375, "formation_energy_eV_per_atom": -1.259, "structure_is_from": "the Materials Project"}], "energy_above_that_mixture_meV_per_atom": 59}, "structure": {"cell": {"a": 9.337, "b": 12.742, "c": 9.562, "beta": 110.82}, "sites": [["Rb", "4e", 0, 0.3568, 0.25], ["Hg", "4a", 0, 0, 0], ["Mn", "4e", 0, 0.6838, 0.25], ["Br", "4e", 0, 0.0861, 0.25], ["Br", "8f", 0.1253, 0.2048, 0.6112], ["Br", "8f", 0.1821, 0.4269, 0.9555]], "relaxed_in": "r²SCAN+U+rVV10 (U = 1.7 eV on Mn)", "before_relaxation": {"source": "a calculated one from the Alexandria database", "space_group": "C2/c", "cell": {"a": 9.578, "b": 13.034, "c": 9.877, "beta": 111.36}, "sites": [["Rb", "4e", 0, 0.354, 0.25], ["Hg", "4a", 0, 0, 0], ["Mn", "4e", 0, 0.6867, 0.25], ["Br", "4e", 0, 0.0819, 0.25], ["Br", "8f", 0.1172, 0.2053, 0.6108], ["Br", "8f", 0.1791, 0.4257, 0.9398]]}}, "notes_on_the_results": {"notes": ["Through its 6 Br, Hg shares corners with 2 Hg (Hg–Br–Hg 131°) and 4 Mn. Through its 4 Br, Mn shares corners with 4 Hg. That count leaves out Rb.", "Occupations of the d shells' natural orbitals, out of 1 for each spin, with U = 1.7 eV on Mn: Mn, majority 1.00 × 3, 0.99 × 2 and minority 0.08, 0.07 × 2, 0.04, 0.03."]}, "run_times": {"relaxation_and_ground_state": ["The learned potential PET-OMat, first guess at the structure, which DFT may not use (16 atoms): 6 s on 4 vCPUs (AMD EPYC).", "r²SCAN+U+rVV10 single point, 11 runs (spin-polarised): from 5 s (16 atoms, 3×3×3 k-mesh) to 56 s (32 atoms, 48 k-points) on 16 vCPUs, summing to 3.4 min.", "r²SCAN+U+rVV10 single point, 5 runs (16 atoms, spin-polarised, light settings): from 16 s (18 k-points) to 23 s (16 k-points) on 4 vCPUs (Intel Xeon), summing to 95 s.", "r²SCAN+U+rVV10 relaxation (16 atoms, 3×3×3 k-mesh, spin-polarised, 8 steps): 33 s on 16 vCPUs (Intel Xeon).", "r²SCAN+U+rVV10 single point with band energies, 3 runs (32 atoms, spin-polarised): from 25 s (8 k-points, bands at 12 k-points) to 92 s (48 k-points, bands at 34 k-points) on 16 vCPUs (Intel Xeon), summing to 2.5 min.", "r²SCAN+U+rVV10+SOC single point with band energies (32 atoms, 8 k-points, bands at 12 k-points): 1.8 min on 16 vCPUs (Intel Xeon).", "Together these used 2.3 vCPU-hours."]}}